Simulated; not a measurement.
{"formula": "CdTe", "space_group": "F-43m", "property": "a dopant's or impurity's charge states, levels and formation energy", "of": {"defect": "Ti on Cd's site"}, "series": ["Guests on Cd's site in CdTe (F-43m)", "Ti on Cd's site in different crystals"], "results": {"r²SCAN+rVV10": {"method": {"name": "r²SCAN+rVV10 supercell at one k-point, searched from several starting structures in PBEsol, corrected for its size, and set against HSE06's band edges, with the energies of the states that are stable or nearly so from a larger supercell of 128 atoms at four k-points", "program": "VASP 6.6.1 for the supercells and the alignment of the band edges, and our DFT code for the host's permittivities, gap in HSE06 and competing phases, with our own scripts for the search, the relaxations and the size correction", "known_error": "As it's run here, against 45 measured levels of 3d metals on a site (19 in Si or Ge), this method was 0.21 eV off on average, or 17% of the gap (101% at worst), and mostly too high, where guessing mid-gap is 24% off. Any that it didn't find in the gap (8) count as at its edge. That missed our pass mark, since it often mistook the change from one guest to another. As it's run here, 30 levels of 3d metals were 0.19 eV from measured ones on average, or 22% of their mean depth, and mostly too high. Any that it didn't find in the gap (1) count as at its edge. The tests of the method as it's run here weren't blind: the calculation, and our rules for which values count, were refined after results on those cases had been seen, though nothing was fitted to them. With earlier builds and no larger supercell, a blind test passed our mark on 28 levels of Ti to Cu, nearly all in tetrahedral semiconductors, whose depths were 0.18 eV from measured ones on average (21% of the mean depth), though both in gaps of over 3.5 eV were 0.8 eV too high. Formation energies were checked only for 8 interstitial 3d metals in Si, and were 0.43 eV (16%) from measured ones on average, and mostly too low.", "formation_energies": "They are VASP's, all lowered by 0.04 eV, which is our DFT code's difference from it on single points at a charge of +1, each with its own elements. That is because VASP's PAW files here are lighter."}, "values": {"host_band_gap_in_HSE06_eV": 1.57, "stable_charges": [2, 1, 0], "transition_levels": [{"charges": "+2/+1", "above_valence_band_eV": 0.33, "below_conduction_band_eV": 1.25}, {"charges": "+1/0", "above_valence_band_eV": 0.89, "below_conduction_band_eV": 0.69}], "formation_energy_with_fermi_level_at_valence_band_top_eV": {"+2": -0.3, "+1": 0.03, "0": 0.91, "-1": 3.44}, "formation_energy_with_fermi_level_in_mid_gap_eV": 0.81, "growth_for_these_energies": {"favours_the_defect": "most", "chemical_potentials_from_elements_at_0_K_eV": {"Ti": -0.69, "Cd": 0.0}, "in_equilibrium_with": ["elemental Cd", "solid Ti₃Te₄ from the Materials Project"]}, "unpaired_electrons": {"+2": 0, "+1": 1, "0": 2}, "capture_of_a_carrier": {"charge_before": 0, "captures": "hole", "zero_phonon_line_eV": 0.89, "relaxation_energy_eV": 0.21, "mean_phonon_energy_meV": 17, "huang_rhys_factor": 12.6, "classical_barrier_to_nonradiative_capture_eV": 0.54, "emission_peak_if_radiative_eV": 0.67, "emission_width_at_300_K_eV": 0.25}}, "bader_charges": {"method": "Bader's partition of r²SCAN+rVV10's density in our DFT code, on VASP's structures and spins, in units of e. They are usually much smaller than formal charges.", "by_the_cell's_charge": {"+2": {"guest": 1.54, "atom_that_it_replaces": 0.61, "nearest_neighbours": [{"element": "Te", "count": 4, "mean_charge": -0.71, "in_the_perfect_crystal": -0.61}]}, "+1": {"guest": 1.46, "atom_that_it_replaces": 0.61, "nearest_neighbours": [{"element": "Te", "count": 4, "mean_charge": -0.75, "in_the_perfect_crystal": -0.61}]}, "0": {"guest": 1.26, "atom_that_it_replaces": 0.61, "nearest_neighbours": [{"element": "Te", "count": 4, "mean_charge": -0.77, "in_the_perfect_crystal": -0.61}]}}}, "second_code": {"method": "Our DFT code repeated the stable states in r²SCAN+rVV10 as single points on VASP's structures and spins, with its own PAW files and its own energies of the elements. It then searched each for a lower electronic state, with the spin free and the atoms held. The structures, the band edges, any change in a larger supercell and any hydrogen-like estimate are taken from the first calculation, so those aren't checked.", "levels_above_valence_band": {"(+2/+1)": {"VASP_eV": 0.33, "dft_eV": 0.31, "difference_as_percent_of_the_gap": -1.3}, "(+1/0)": {"VASP_eV": 0.89, "dft_eV": 0.89, "difference_as_percent_of_the_gap": 0.3}}, "formation_energy_from_the_elements_in_mid_gap": {"VASP_eV": 0.17, "dft_eV": 0.13, "difference_as_percent": -25.4}, "search_by_charge": {"+2": "It found no state more than 0.05 eV lower.", "+1": "It found no state more than 0.05 eV lower.", "0": "It found no state more than 0.05 eV lower."}}, "g0w0": {"method": "Our DFT code ran G₀W₀ from r²SCAN, without spin–orbit coupling, on the host's own cell, with a k-mesh of 4×4×4, and on the defect's closed shells, with the supercell's 54 sites and one k-point. A closed shell's quasiparticle gives the level with the atoms held, and our own code corrects that for the cell's size, taking its charge as a point. VASP's energy of the relaxation that follows is added where an electron leaves, and subtracted where one arrives. A level that takes several electrons at once is the mean of its steps. These levels weren't converged in the cell's size or checked against measurements, and a d or f level can depend strongly on the functional from which G₀W₀ starts.", "host's_gap_eV": 1.75, "levels": {"(+2/+1)": {"r²SCAN+rVV10's_level_as_percent_of_HSE06's_gap": 21, "G₀W₀'s_level_above_its_valence_band_eV": 0.62, "as_percent_of_its_gap": 35, "steps": [{"from_charge": 2, "to_charge": 1, "G₀W₀'s_level_with_the_atoms_held_eV": 0.82, "r²SCAN+rVV10's_relaxation_energy_eV": 0.23, "change_in_a_larger_supercell_eV": 0.02}]}}}}, "HSE06": {"method": {"name": "HSE06 supercell at one k-point, with the atoms relaxed from where r²SCAN+rVV10 left them after a search in PBEsol, and corrected for its size, with r²SCAN+rVV10's changes of energy in a larger supercell of 128 atoms at four k-points", "program": "Our DFT code, after the semilocal runs in VASP 6.6.1, with our own scripts for the search, the relaxations and the size correction", "known_error": "As it's run here, against 45 measured levels of 3d metals on a site (19 in Si or Ge), this method was 0.18 eV off on average, or 16% of the gap (101% at worst), where guessing mid-gap is 24% off. Any that it didn't find in the gap (7) count as at its edge. That missed our pass mark, since it often mistook the change from one guest to another. As it's run here, 30 levels of 3d metals were 0.18 eV from measured ones on average, or 21% of their mean depth. Any that it didn't find in the gap (5) count as at its edge. The tests of the method as it's run here weren't blind: the calculation, and our rules for which values count, were refined after results on those cases had been seen, though nothing was fitted to them."}, "values": {"host_band_gap_eV": 1.58, "stable_charges": [1, 0], "transition_levels": [{"charges": "+1/0", "above_valence_band_eV": 0.71, "below_conduction_band_eV": 0.87}]}}, "DD-RSH-CAM": {"method": {"name": "DD-RSH-CAM supercell at one k-point, with the atoms relaxed from where r²SCAN+rVV10 left them after a search in PBEsol, and corrected for its size, with r²SCAN+rVV10's changes of energy in a larger supercell of 128 atoms at four k-points", "program": "Our DFT code, after the semilocal runs in VASP 6.6.1, with our own scripts for the search, the relaxations and the size correction", "known_error": "As it's run here, against 42 measured levels of 3d metals on a site (19 in Si or Ge), this method was 0.23 eV off on average, or 19% of the gap (89% at worst), where guessing mid-gap is 24% off. Any that it didn't find in the gap (7) count as at its edge. That missed our pass mark, since it often mistook the change from one guest to another. It gave no value for 3 more. As it's run here, 27 levels of 3d metals were 0.44 eV from measured ones on average, or 51% of their mean depth. We count that as a miss. Any that it didn't find in the gap (7) count as at its edge. It gave no value for 3 more, which may be the harder ones. The tests of the method as it's run here weren't blind: the calculation, and our rules for which values count, were refined after results on those cases had been seen, though nothing was fitted to them."}, "values": {"host_band_gap_eV": 1.96, "stable_charges": [1, 0], "transition_levels": [{"charges": "+1/0", "above_valence_band_eV": 0.68, "below_conduction_band_eV": 1.29}]}}}, "formation_energy_from_the_elements_in_mid_gap": {"about": "The guest comes from its element at 0 K, and any atom that it replaces returns to its own, so no compound limits their chemical potentials. The Fermi level is in the middle of HSE06's gap, and each method has its own lowest charge there. The elements have r²SCAN's structures and magnetic orders in each method, but for weak moments and moves worth under 0.05 eV, and any change that r²SCAN found in a larger supercell is added in each. Unless it's noted otherwise, the r²SCAN and rev-vdW-DF2 values are VASP's, shifted by our DFT code's difference from it on single points in r²SCAN. The HSE06 value comes from the same code and supercells as its levels, with no dispersion forces. The rev-vdW-DF2 value comes from single points in VASP on r²SCAN's structures and spins, at each charge within 0.5 eV of the lowest in r²SCAN. HSE06's and rev-vdW-DF2's formation energies haven't been checked against measurements. The charge in mid-gap is +1 in r²SCAN+rVV10, 0 in HSE06, +1 in rev-vdW-DF2. HSE06's value rests on elemental Ti, and a hybrid is poorly suited to a metal with partly filled d bands.", "r²SCAN+rVV10": {"program": "VASP, shifted towards our DFT code", "charge": 1, "energy_eV": 0.13}, "HSE06": {"program": "our DFT code", "charge": 0, "energy_eV": -0.16, "by_charge_with_fermi_level_at_valence_band_top_eV": {"+1": -0.87, "0": -0.16}}, "rev-vdW-DF2": {"program": "VASP, shifted towards our DFT code", "charge": 1, "energy_eV": 0.34}, "agreement": {"on_the_sign": "they disagree", "spread_eV": 0.5, "spread_as_percent_of_the_mean_size": 238}}, "explaining_quantities": {"about": "These are for the first supercell, and the charges that came out stable, except those whose energy is only an estimate. Each functional relaxes from the last one's structure, and stops once it's predicted to gain under 8 meV more (16 in r²SCAN, after its first step), so distances may be a few hundredths of an Å off its own minimum, or still the last one's. One k-point can split bonds that should be equal, by as much as 6% for a soft centre in a narrow gap, and so a splitting of that size doesn't show a real distortion. A guest's move off its site may be false too. Orbitals are Kohn–Sham ones at the supercell's one k-point, which misses the band edges, and count from that functional's own valence-band top with no correction for the cell's charge, so they aren't transition levels. The nearest atoms needn't all be bonded.", "host_band_edges_on_r²SCAN+rVV10's_structure_with_the_mean_potentials_aligned": {"r²SCAN+rVV10": {"valence_band_top_eV": 0.0, "conduction_band_bottom_eV": 1.17}, "HSE06": {"valence_band_top_eV": -0.25, "conduction_band_bottom_eV": 1.32}}, "host_static_permittivity_in_r²SCAN_principal_values": [10.4, 10.4, 10.4], "r²SCAN+rVV10": {"moments_and_shares": "within VASP's atomic spheres", "nearest_atoms_of_the_replaced_atom_Å": {"Te": [2.81, 2.82, 2.83, 2.83]}, "by_charge": {"+2": {"no_atom_moved_in_this_functional": true, "nearest_atoms_Å": {"Te": [2.63, 2.64, 2.66, 2.66]}, "guest_off_its_site_Å": 0.07, "largest_move_of_a_host_atom_Å": 0.23, "the_cell's_moment_μB": 0, "highest_filled_orbital": {"eV": -0.18, "percent_on_the_guest": 3}, "lowest_empty_orbital": {"eV": 0.75, "percent_on_the_guest": 84}}, "+1": {"nearest_atoms_Å": {"Te": [2.73, 2.73, 2.73, 2.73]}, "guest_off_its_site_Å": 0.07, "largest_move_of_a_host_atom_Å": 0.13, "the_cell's_moment_μB": 1, "moment_on_the_guest_μB": 0.96, "highest_filled_orbital": {"eV": 0.23, "percent_on_the_guest": 81}, "lowest_empty_orbital": {"eV": 0.79, "percent_on_the_guest": 86}}, "0": {"nearest_atoms_Å": {"Te": [2.78, 2.78, 2.79, 2.79]}, "guest_off_its_site_Å": 0.05, "largest_move_of_a_host_atom_Å": 0.06, "the_cell's_moment_μB": 2, "moment_on_the_guest_μB": 1.6, "highest_filled_orbital": {"eV": 0.89, "percent_on_the_guest": 87}, "lowest_empty_orbital": {"eV": 2.05, "percent_on_the_guest": 25}}}}, "HSE06": {"moments_and_shares": "Hirshfeld's and Voronoi's, in our DFT code", "nearest_atoms_of_the_replaced_atom_Å": {"Te": [2.81, 2.82, 2.83, 2.83]}, "by_charge": {"+1": {"no_atom_moved_in_this_functional": true, "nearest_atoms_Å": {"Te": [2.73, 2.73, 2.73, 2.73]}, "guest_off_its_site_Å": 0.07, "largest_move_of_a_host_atom_Å": 0.13, "the_cell's_moment_μB": 1, "moment_on_the_guest_μB": 1.0, "highest_filled_orbital": {"eV": -0.18, "percent_on_the_guest": 1}, "lowest_empty_orbital": {"eV": 1.53, "percent_on_the_guest": 73}}, "0": {"no_atom_moved_in_this_functional": true, "nearest_atoms_Å": {"Te": [2.78, 2.78, 2.79, 2.79]}, "guest_off_its_site_Å": 0.05, "largest_move_of_a_host_atom_Å": 0.06, "the_cell's_moment_μB": 2, "moment_on_the_guest_μB": 1.76, "highest_filled_orbital": {"eV": 0.36, "percent_on_the_guest": 70}, "lowest_empty_orbital": {"eV": 2.54, "percent_on_the_guest": 5}}}}, "DD-RSH-CAM": {"moments_and_shares": "Hirshfeld's and Voronoi's, in our DFT code", "nearest_atoms_of_the_replaced_atom_Å": {"Te": [2.81, 2.82, 2.83, 2.83]}, "by_charge": {"+1": {"no_atom_moved_in_this_functional": true, "nearest_atoms_Å": {"Te": [2.73, 2.73, 2.73, 2.73]}, "guest_off_its_site_Å": 0.07, "largest_move_of_a_host_atom_Å": 0.13, "the_cell's_moment_μB": 1, "moment_on_the_guest_μB": 1.01, "highest_filled_orbital": {"eV": -0.18, "percent_on_the_guest": 1}, "lowest_empty_orbital": {"eV": 2.07, "percent_on_the_guest": 70}}, "0": {"nearest_atoms_Å": {"Te": [2.82, 2.82, 2.82, 2.82]}, "guest_off_its_site_Å": 0.05, "largest_move_of_a_host_atom_Å": 0.03, "the_cell's_moment_μB": 2, "moment_on_the_guest_μB": 1.82, "highest_filled_orbital": {"eV": -0.12, "percent_on_the_guest": 8}, "lowest_empty_orbital": {"eV": 2.95, "percent_on_the_guest": 2}}}}}, "structure": {"host": {"relaxed_in": "r²SCAN+rVV10", "relaxed_by": "our DFT code", "cell": {"a": 6.517}, "sites": [["Cd", "4a", 0, 0, 0], ["Te", "4c", 0.25, 0.25, 0.25]], "starting_structure": "a measured one from the Crystallography Open Database"}, "defect_in_r²SCAN+rVV10": {"supercell_vectors_Å": [[9.775, 0.0, -9.775], [0.0, 9.775, -9.775], [9.775, 9.775, 0.0]], "the_16_nearest_atoms_from_the_guest_by_charge_Å": {"+2": [["Te", 1.5, 1.56, 1.49], ["Te", -1.5, 1.58, -1.49], ["Te", -1.55, -1.49, 1.57], ["Te", 1.57, -1.48, -1.55], ["Cd", -3.28, -3.22, -0.05], ["Cd", -0.03, -3.22, -3.28], ["Cd", 3.3, -3.22, 0.07], ["Cd", 0.06, -3.22, 3.31], ["Cd", -3.28, 0.02, -3.27], ["Cd", 3.29, 0.03, 3.3], ["Cd", -3.29, 0.13, 3.3], ["Cd", 3.31, 0.14, -3.29], ["Cd", 0.07, 3.36, -3.28], ["Cd", -3.29, 3.36, 0.07], ["Cd", 3.3, 3.37, -0.05], ["Cd", -0.06, 3.37, 3.3]], "+1": [["Te", 1.56, 1.61, 1.55], ["Te", -1.57, 1.62, -1.54], ["Te", -1.62, -1.52, 1.59], ["Te", 1.63, -1.52, -1.58], ["Cd", 0.0, -3.2, -3.26], ["Cd", -3.28, -3.2, -0.02], ["Cd", 0.02, -3.19, 3.29], ["Cd", 3.29, -3.21, 0.04], ["Cd", -3.26, 0.06, -3.25], ["Cd", 3.27, 0.07, 3.27], ["Cd", -3.28, 0.11, 3.28], ["Cd", 3.29, 0.11, -3.28], ["Cd", 0.03, 3.34, -3.26], ["Cd", 3.26, 3.34, -0.02], ["Cd", -3.27, 3.34, 0.03], ["Cd", -0.03, 3.34, 3.27]], "0": [["Te", -1.62, -1.58, 1.62], ["Te", 1.63, -1.58, -1.62], ["Te", -1.6, 1.64, -1.6], ["Te", 1.6, 1.64, 1.6], ["Cd", -3.26, -3.21, 0.01], ["Cd", 0.02, -3.22, -3.26], ["Cd", 3.27, -3.2, 0.01], ["Cd", 0.0, -3.21, 3.27], ["Cd", -3.25, 0.05, -3.25], ["Cd", 3.26, 0.07, 3.26], ["Cd", -3.26, 0.05, 3.26], ["Cd", 3.27, 0.06, -3.25], ["Cd", 0.0, 3.3, -3.25], ["Cd", -3.25, 3.3, 0.0], ["Cd", 3.25, 3.31, 0.01], ["Cd", 0.0, 3.3, 3.25]]}}}, "notes": {"on all the methods": ["Charges from +2 to −4 were calculated, in a supercell of 54 atoms whose images lie 13.8 Å apart. There, at one mean-value k-point, away from Γ, VASP relaxed 44 defect structures with PBEsol, and then, with r²SCAN+rVV10, the best at each charge that the defect held. A relaxation stops, often at its first step in the second functional, once it is predicted to gain under 4 meV more in the first or 8 meV in the second (16 after its first step), and that gain is counted. One that runs out of steps may have up to 50 meV left. The size correction (after Kumagai and Oba) uses a static permittivity of 10.4. Of the structures in PBEsol, 12 began from random distortions, at charges of +2, +1 and 0. Where PBEsol left other forms near the best there, the lowest few were relaxed in r²SCAN+rVV10 too. That stage found no clearly lower state that is counted.", "Only the nearest neighbours are listed, so longer bonds may be left out.", "Every value leaves out spin–orbit coupling, which in r²SCAN+rVV10 narrows the host's gap by 0.26 eV (22%).", "The host was relaxed with its symmetry kept. On a coarser k-mesh that both codes took, VASP's gap with the supercell's PAW files differs from our DFT code's in HSE06 by −0.092 eV (−5.8%), and in DD-RSH-CAM by −0.060 eV (−3.1%). The conduction-band bottom is set by our DFT code's gap, so depths below it from VASP's cells would change by as much against VASP's own.", "DD-RSH-CAM's share of exact exchange comes from the electronic permittivity in r²SCAN, and wasn't made self-consistent. Fitted to the screening in the random-phase approximation on r²SCAN's bands, its inverse range is 1.14 Å⁻¹.", "The search can still miss a lower structure. In 91 settled defects of a random sample, twelve further random starting structures at each charge that they held lowered the least energy at some Fermi level by over 0.1 eV in 11, in r²SCAN's first supercell. The median of those falls was 0.4 eV (17% of the gap), and the largest 1.9 eV. Counting unstable charges too, 27 of 424 states fell by over 0.1 eV. This record's values include no such further random structures.", "To scale any error here, 0.1 eV is 6.3% of this crystal's gap in HSE06. The tests and other runs of ours that the methods' notes cite mostly used earlier builds of the programs."], "on r²SCAN+rVV10": ["Aligned by the mean electrostatic potential, HSE06's valence-band top lies 0.25 eV below r²SCAN+rVV10's, and its conduction-band bottom 0.15 eV above r²SCAN+rVV10's, whose gap is 1.17 eV with the supercell's settings. Unless it is said below, a deep level stays put while those edges move, so its depth changes by that edge's shift.", "With r²SCAN+rVV10, VASP also relaxed the states that are stable or nearly so in a larger supercell, of 128 atoms whose images lie 18.4 Å apart, and corrected them likewise. That changed their energies by −0.02 eV at +2, 0.00 eV at +1 and +0.01 eV at 0. In that cell they and the perfect crystal were last relaxed with four k-points in place of one, which by itself changed their energies by up to 0.01 eV. The results include those changes, while the structures and the relaxation that follows a capture are the first cell's. Any other charge takes the change of the nearest one that was repeated. Counting from the valence-band top, the first cell alone gave (+2/+1) at 0.31 eV; (+1/0) at 0.88 eV.", "At a charge of +2, it has 4 Te at 2.63 to 2.66 Å, where Cd had 4 Te at 2.82 Å. At a charge of +1, with one unpaired electron and 87% of the atoms' spin on one Ti, it has 4 Te at 2.73 Å, where Cd had 4 Te at 2.82 Å. At a charge of 0, with two unpaired electrons and 91% of the atoms' spin on one Ti, it has 4 Te at 2.79 Å, where Cd had 4 Te at 2.82 Å.", "At a charge of 0 the defect can capture a hole from the valence-band top, which frees 0.89 eV. The atoms then move, by 2.2 amu^½ Å in mass-weighted distance, and give 0.21 eV to phonons, so the emission peaks at 0.67 eV. Of that relaxation, 0.07 eV is the correction for the cell's size, mostly for the ions' polarisation beyond it. The motion and its forces are only those within the cell. By the forces that set off that motion, the phonons' mean energy is 17 meV, and so the Huang–Rhys factor is 13. That makes the band 0.14 eV wide at half its height in the cold, and 0.25 eV at 300 K. The two states' parabolas cross 0.54 eV up, which is the classical barrier to capture without light. Any error in HSE06's gap passes into these energies. Stiff modes rule the phonons' mean energy, so the Huang–Rhys factor is a lower bound. This isn't the light of a transition within Ti's own d or f shells, which wasn't calculated. In our tests of an earlier version of this method in GaN, emission peaks were 0.15 to 0.9 eV too low, or 4 to 26% of its gap. This capture's relaxation rests on one k-point in the first supercell, and has no usable check on more. ", "Where Ti has a partly filled d or f shell, its levels are less sure, since r²SCAN misplaces such a shell.", "No formation energy is given at a charge of −2, where the spin that lay lowest in PBEsol had some of its charge in a band, so that the one that was kept may be an excited state.", "With the Fermi level less than 0.15 eV above the valence-band top its energy is below zero, so it would form until it had pushed the Fermi level back.", "At a charge of −1, where it isn't stable, the last carriers may be the band's own, which only so small a cell holds near the defect.", "The chemical potentials rest on energies at 0 K in r²SCAN+rVV10, by our DFT code, of the elements, the host and any competing phases, each relaxed within its symmetry and searched for lower magnetic states in small cells. Those phases were picked from lists of known and predicted crystals by earlier calculations and learned potentials' estimates, so one may have been missed. Unmeasured cells that seem to be only the host with a little of the guest weren't counted."], "on HSE06": ["Our DFT code then relaxed the perfect cell and six of the defect's structures in HSE06, on the same lattice but without dispersion forces. The perfect cell's atoms hardly moved. The valence-band top is the perfect cell's highest level, moved by HSE06's step from its k-point to the true top, and the gap of 1.6 eV is HSE06's by our DFT code.", "At each structure's end our DFT code searched for a lower electronic state, with the net spin free. The atoms were held in that search, so it can miss a state that is lower only once they have moved. For the states that count it found none more than 0.03 eV lower.", "With r²SCAN+rVV10, VASP also relaxed the states that are stable or nearly so in a larger supercell, of 128 atoms whose images lie 18.4 Å apart, and corrected them likewise. That changed their energies by −0.02 eV at +2, 0.00 eV at +1 and +0.01 eV at 0. In that cell they and the perfect crystal were last relaxed with four k-points in place of one, which by itself changed their energies by up to 0.01 eV. HSE06 wasn't run in that cell, and its energies at those charges are given the same changes. Any other charge takes the change of the nearest one that was repeated.", "As the Fermi level rises through the gap, the defect's charge goes from +1 to 0. (+1/0) lies 0.71 eV above the valence-band top and 0.87 eV below the conduction-band bottom. No negative state was found to be stable in the gap.", "Counting from the valence-band top, the study from r²SCAN+rVV10's energies, in the same gap, has (+2/+1) at 0.33 eV; (+1/0) at 0.89 eV.", "At a charge of +1, with one unpaired electron and 95% of the atoms' spin on one Ti, it has 4 Te at 2.73 Å, where Cd had 4 Te at 2.82 Å. At a charge of 0, with two unpaired electrons and 88% of the atoms' spin on one Ti, it has 4 Te at 2.79 Å, where Cd had 4 Te at 2.82 Å.", "In HSE06 some of the charge is in a band at a charge of −1 and −2, so those are left out.", "The defect's own relaxation in HSE06 gained 0.01 eV at +2, 0.00 eV at +1 and 0.00 eV at 0.", "At a charge of +1 the defect can capture an electron from the conduction-band bottom, which frees 0.87 eV. The atoms then move, by 2.2 amu^½ Å in mass-weighted distance, and give 0.22 eV to phonons, so the emission peaks at 0.65 eV. Of that relaxation, 0.06 eV is the correction for the cell's size, mostly for the ions' polarisation beyond it. The motion and its forces are only those within the cell. By the forces that set off that motion, the phonons' mean energy is 17 meV, and so the Huang–Rhys factor is 13. That makes the band 0.14 eV wide at half its height in the cold, and 0.25 eV at 300 K. The two states' parabolas cross 0.49 eV up, which is the classical barrier to capture without light. Any error in HSE06's gap passes into these energies. Stiff modes rule the phonons' mean energy, so the Huang–Rhys factor is a lower bound. This isn't the light of a transition within Ti's own d or f shells, which wasn't calculated. This hybrid's light, as it's calculated here, wasn't checked against measurement.", "Where Ti has a partly filled d or f shell, its levels are less sure, since its starting structures and spins come from semilocal functionals, and a hybrid too can misplace such a shell."], "on DD-RSH-CAM": ["Our DFT code then relaxed the perfect cell and six of the defect's structures in DD-RSH-CAM, on the same lattice but without dispersion forces. The perfect cell's atoms hardly moved. The valence-band top is the perfect cell's highest level, moved by DD-RSH-CAM's step from its k-point to the true top, and the gap of 2.0 eV is DD-RSH-CAM's by our DFT code. DD-RSH-CAM's share of exact exchange falls from 100% at short range to 13% at long range, which is the inverse of the crystal's electronic permittivity, and is half way between at 0.4 Å.", "At each structure's end our DFT code searched for a lower electronic state, with the net spin free. The atoms were held in that search, so it can miss a state that is lower only once they have moved. For the states that count it found none more than 0.03 eV lower.", "With r²SCAN+rVV10, VASP also relaxed the states that are stable or nearly so in a larger supercell, of 128 atoms whose images lie 18.4 Å apart, and corrected them likewise. That changed their energies by −0.02 eV at +2, 0.00 eV at +1 and +0.01 eV at 0. In that cell they and the perfect crystal were last relaxed with four k-points in place of one, which by itself changed their energies by up to 0.01 eV. DD-RSH-CAM wasn't run in that cell, and its energies at those charges are given the same changes. Any other charge takes the change of the nearest one that was repeated.", "No negative state was found to be stable in the gap.", "Counting from the valence-band top, the study from r²SCAN+rVV10's energies, in HSE06's gap of 1.6 eV, has (+2/+1) at 0.33 eV; (+1/0) at 0.89 eV. That puts (+2/+1) 1.25 eV and (+1/0) 0.69 eV below HSE06's conduction-band bottom.", "At a charge of +1, with one unpaired electron and 95% of the atoms' spin on one Ti, it has 4 Te at 2.73 Å, where Cd had 4 Te at 2.82 Å. At a charge of 0, with two unpaired electrons and 91% of the atoms' spin on one Ti, it has 4 Te at 2.82 Å, where Cd had 4 Te at 2.82 Å.", "In DD-RSH-CAM some of the charge is in a band at a charge of −1 and −2, so those are left out.", "The defect's own relaxation in DD-RSH-CAM gained 0.01 eV at +2, 0.00 eV at +1 and 0.01 eV at 0.", "Of that relaxation, 0.06 eV is the correction for the cell's size, mostly for the ions' polarisation beyond it. The motion and its forces are only those within the cell. By the forces that set off that motion, the phonons' mean energy is 18 meV, and so the Huang–Rhys factor is 14. That makes the band 0.16 eV wide at half its height in the cold, and 0.27 eV at 300 K. The two states' parabolas cross 1.1 eV up, which is the classical barrier to capture without light. Any error in DD-RSH-CAM's gap passes into these energies. Stiff modes rule the phonons' mean energy, so the Huang–Rhys factor is a lower bound. This isn't the light of a transition within Ti's own d or f shells, which wasn't calculated. This hybrid's light, as it's calculated here, wasn't checked against measurement.", "Where Ti has a partly filled d or f shell, its levels are less sure, since its starting structures and spins come from semilocal functionals, and a hybrid too can misplace such a shell."]}, "run_times": ["HSE06 single point, with a search for lower states, in our DFT code (54 atoms): 19 s on one H200.", "HSE06 relaxation, with a search for lower states, in our DFT code (54 atoms): 15 s on one H200.", "HSE06 band edges of the host in our DFT code (2 atoms): 6 s on 16 vCPUs (AMD EPYC).", "HSE06 relaxation, with a search for lower states, in our DFT code, 6 runs (54 atoms): 877 to 2,857 s each on 8 vCPUs (AMD EPYC, Intel Xeon).", "DD-RSH-CAM single point, with a search for lower states, in our DFT code (54 atoms): 28 s on one H200.", "DD-RSH-CAM relaxation, with a search for lower states, in our DFT code (54 atoms): 22 s on one H200.", "DD-RSH-CAM band edges of the host in our DFT code (2 atoms): 7 s on 16 vCPUs (AMD EPYC).", "DD-RSH-CAM relaxation, with a search for lower states, in our DFT code, 6 runs (54 atoms): 1,780 to 5,147 s each on 8 vCPUs (Intel Xeon).", "HSE06 single point, with a search for lower states, in our DFT code (54 atoms): 492 s on 8 vCPUs (AMD EPYC).", "DD-RSH-CAM single point, with a search for lower states, in our DFT code (54 atoms): 1,096 s on 8 vCPUs (Intel Xeon).", "HSE06 single point of a reference in our DFT code, 2 runs (2 atoms): 21 to 24 s each on 8 vCPUs (AMD EPYC).", "r²SCAN+rVV10 single point, with a search for lower states, in our DFT code, 4 runs (54 atoms): 55 to 280 s each on 8 vCPUs (AMD EPYC, Intel Xeon).", "r²SCAN+rVV10 single point of a reference in our DFT code, 2 runs (2 atoms): 4 to 9 s each on 8 vCPUs (AMD EPYC).", "G₀W₀ of the host in our DFT code (2 atoms): 11 s on 16 vCPUs (AMD EPYC).", "G₀W₀ of a doped supercell in our DFT code (54 atoms): 175 s on 16 vCPUs (AMD EPYC)."]}